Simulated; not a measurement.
{"material": "amorphous SiO₂/largely crystalline HfO₂ with an oxide layer of W", "family": "dipole layers between amorphous silica and largely crystalline hafnia", "design": {"dopant": "W", "codopant": null, "share": 50}, "added_cations_1e14_per_cm2": {"W": 7.26}, "method": "Learned potentials made this structure. NEP89 quenched the two films, and PET-MAD relaxed them, and then, with every mass set to 25 u, melted the middle of the stack at 5000 K, held it at 3200 K for 4.5 ps, cooled it to 1400 K in 9 ps and then to 100 K, and relaxed it. r²SCAN at 500 eV (PAW, Γ point, dipole correction) then relaxed it for up to 12 steps, towards 0.12 eV/Å. Atoms tagged 0 stayed where the potentials put them, and those tagged 2 moved as one body. The undoped stacks' and crystalline oxides' values were calculated beforehand in the DFT code, with the same PAW files. A threshold shift is the vacuum step of a blank, which is the same stack with a layer of HfO₂, less this stack's.", "check_against_measurements": "This method missed its check: for six elements, differences between mean shifts were 0.32 V off, where 0.25 was allowed and predicting no change gives 0.44. That supports a large change's direction, and not its size. The other quantities are unchecked. No measured shift was compared for W.", "limits": "There is no silicon channel, gate metal or fixed charge, and the layer was put at the interface by hand. The potentials have no explicit long-range electrostatics. PET-MAD's energies favour large dipoles more than r²SCAN's do, so it probably exaggerates differences between layers. The slab's free faces can set its gap. The melt's height is fixed by an assumed volume for each oxide, which the added thickness mostly repeats.", "note": "This is one small glass. Its step scatters from glass to glass by 0.6 to 1.2 V, depending on the layer, so only the mean of many is a prediction. A state's shares are as the DFT code divides it among the atoms, and another division would give other shares.", "zero_of_the_shifts": "The blank only adds HfO₂ to HfO₂, which should shift nothing, yet its vacuum step lies 0.26 ± 0.05 V from that of the stack with no layer, for an unknown cause. So the zero of these shifts is unsure by about that much, and those from the blank were mostly more negative than the measured ones. This layer's mean shift is negative from the blank and positive from the stack with no layer, so the calculation doesn't show which way it moves a threshold.", "threshold_shift_of_all_cells_V": {"mean": -0.239, "standard_error": 0.08, "cells": 127, "mean_from_the_stack_with_no_layer": 0.022}, "r2SCAN": {"vacuum_step_hafnia_less_silica_eV": -1.816, "slab_gap_eV": 2.814, "highest_filled_state_shares": {"O": 0.97, "Si": 0.01, "Hf": 0.0, "W": 0.02}, "lowest_empty_state_shares": {"O": 0.38, "Si": 0.0, "Hf": 0.04, "W": 0.58}, "threshold_shift_V": -0.025, "largest_force_left_eV_per_angstrom": 0.104, "dopants": {"W": {"effective_coordination_number": 4.33, "oxygen_bond_angstrom": 1.817, "share_of_its_oxygens_on_Si": 0.09, "share_of_its_oxygens_on_Hf": 0.71}}, "Si_O_Si_bridges": 45, "oxygens_on_one_Si": 6, "O_O_bonds": 0}, "structure_from_the_learned_potentials": {"cell_angstrom": [10.5, 10.5, 31.0], "elements": "O Si O Si O O Si Si O Si O Si O O O O Si O O O O Si Si O O O Si O O O O O Si O O O O Si O O O O Si O O Si Si Si O O O Si O O Si O O O O O O Si Si O O O O O Si Si Si Si O Hf O O Hf O O O Hf Hf O O O Hf O Hf O Hf O O Hf O O O O Hf O O O O O Hf Hf O O Hf Hf O O Hf Hf O Hf O O Hf O O O O O O O O Hf O Hf O Hf O O O O O O Hf O O O Hf Hf Hf O O O W O W O O O O O O O W O O O O O O O W W O O O W O W O W O", "tags": "00111000011111000101011110011001010101110110101111110011011000000000001111222222211212111121222212111111212122222222212111122221112212121111211111111111111111111111111111111111", "positions_angstrom": [[10.264, 2.8, 5.51], [2.263, 7.018, 7.054], [4.472, 5.484, 12.874], [7.766, 7.937, 14.33], [4.044, 6.906, 10.703], [3.798, 2.827, 8.299], [10.419, 5.594, 7.549], [8.931, 3.667, 6.018], [3.517, 6.931, 6.051], [5.974, 6.152, 13.046], [2.514, 1.881, 10.497], [3.836, 2.613, 9.906], [7.543, 3.631, 10.41], [5.835, 9.789, 11.066], [2.628, 7.058, 8.634], [5.298, 7.05, 7.875], [6.586, 6.3, 8.467], [7.036, 0.747, 14.853], [7.691, 7.498, 8.532], [8.768, 6.174, 10.538], [1.378, 5.684, 6.871], [1.679, 1.173, 11.681], [5.805, 8.959, 12.453], [9.55, 2.321, 10.044], [0.561, 0.198, 11.039], [4.754, 1.205, 6.357], [3.985, 2.627, 6.694], [7.47, 0.956, 9.835], [0.109, 7.698, 16.174], [5.816, 10.239, 8.328], [1.142, 0.468, 6.14], [5.997, 7.421, 12.052], [9.658, 3.0, 8.58], [4.407, 9.17, 13.27], [2.437, 2.69, 6.146], [7.384, 0.146, 18.37], [10.167, 6.987, 8.326], [7.497, 5.174, 10.865], [5.025, 1.572, 10.187], [6.919, 3.402, 14.612], [7.506, 3.908, 5.232], [1.614, 8.358, 10.575], [5.99, 0.329, 9.839], [3.308, 9.922, 7.45], [1.019, 2.442, 12.494], [5.055, 7.336, 6.287], [0.558, 9.454, 10.01], [9.037, 7.366, 9.433], [6.311, 5.73, 9.924], [7.121, 9.136, 13.421], [9.574, 8.761, 10.049], [3.731, 5.434, 11.404], [1.452, 8.335, 6.546], [1.031, 9.946, 8.546], [2.504, 7.078, 10.219], [4.086, 4.012, 10.696], [5.306, 8.948, 6.064], [2.102, 5.691, 11.057], [7.052, 5.148, 12.394], [5.923, 6.235, 5.422], [10.247, 4.506, 8.732], [1.723, 9.815, 7.124], [6.281, 4.722, 5.993], [6.855, 5.044, 7.482], [4.933, 3.802, 6.065], [8.547, 2.899, 7.401], [9.44, 5.187, 6.328], [0.447, 2.175, 7.994], [0.943, 2.064, 6.425], [4.836, 10.209, 7.022], [2.839, 9.465, 13.621], [8.091, 2.144, 10.722], [8.663, 8.388, 18.528], [0.926, 9.792, 20.257], [0.615, 6.509, 25.705], [0.61, 8.951, 25.766], [9.365, 2.563, 25.343], [2.361, 6.558, 23.746], [4.111, 6.508, 25.703], [2.362, 1.31, 23.762], [2.361, 7.804, 25.335], [2.478, 9.666, 17.189], [2.138, 8.132, 20.859], [9.361, 9.283, 23.953], [4.527, 5.365, 16.723], [5.864, 2.563, 25.344], [2.031, 5.432, 18.26], [5.682, 1.261, 21.56], [7.602, 5.472, 22.136], [2.424, 6.276, 21.638], [5.859, 6.562, 23.745], [9.709, 1.896, 14.575], [0.614, 5.145, 24.228], [2.362, 4.028, 23.946], [7.613, 8.951, 25.768], [0.612, 3.707, 25.762], [7.691, 0.267, 21.976], [9.362, 7.806, 25.336], [4.182, 5.415, 22.155], [7.864, 1.731, 12.264], [7.962, 2.935, 21.413], [4.851, 7.549, 19.89], [4.309, 2.609, 21.822], [9.263, 6.821, 21.663], [4.112, 10.397, 24.244], [0.66, 0.193, 22.114], [9.365, 6.558, 23.749], [10.443, 2.019, 16.59], [7.613, 10.399, 24.246], [5.864, 4.033, 23.949], [7.614, 1.265, 25.721], [2.363, 2.56, 25.344], [0.612, 10.397, 24.245], [9.366, 4.029, 23.944], [7.616, 5.145, 24.225], [0.616, 1.264, 25.721], [4.11, 8.949, 25.764], [9.558, 1.562, 21.731], [4.114, 1.263, 25.72], [6.158, 1.992, 19.713], [4.263, 7.982, 22.193], [3.4, 3.152, 17.887], [9.578, 0.431, 20.025], [5.863, 9.287, 23.956], [7.616, 3.708, 25.759], [5.863, 1.314, 23.762], [5.862, 7.805, 25.335], [8.412, 2.147, 16.867], [0.665, 7.074, 14.228], [6.136, 5.155, 20.12], [4.112, 5.144, 24.227], [2.361, 9.283, 23.953], [1.897, 1.219, 16.917], [9.363, 1.31, 23.763], [0.371, 2.937, 22.084], [7.61, 6.51, 25.699], [9.84, 0.005, 16.502], [2.318, 2.412, 21.875], [0.705, 9.275, 18.238], [1.816, 8.254, 13.212], [4.112, 3.706, 25.76], [5.774, 6.612, 21.608], [1.816, 3.475, 19.041], [7.981, 9.561, 20.192], [2.511, 9.586, 15.204], [2.18, 6.251, 15.383], [9.11, 5.523, 20.079], [3.78, 1.874, 16.644], [7.837, 3.545, 18.735], [7.851, 2.052, 14.126], [2.501, 0.319, 12.771], [7.43, 7.874, 21.25], [9.228, 7.44, 13.816], [9.887, 8.526, 20.853], [9.135, 3.914, 13.233], [4.064, 0.008, 22.016], [0.72, 3.585, 15.491], [9.499, 8.845, 17.013], [3.639, 2.303, 15.0], [0.869, 5.252, 13.376], [4.232, 0.154, 17.06], [5.789, 9.914, 20.368], [8.079, 8.484, 15.862], [2.254, 4.326, 20.804], [2.992, 9.868, 19.412], [7.041, 1.87, 18.053], [4.128, 9.034, 20.643], [1.889, 1.676, 20.098], [0.538, 5.884, 22.113], [3.376, 7.873, 17.417], [3.042, 6.169, 16.951], [5.69, 2.231, 16.946], [0.263, 3.589, 13.709], [6.621, 6.739, 14.428], [7.728, 4.381, 20.316], [0.104, 3.059, 18.242]]}, "structure_after_r2SCAN": {"cell_angstrom": [10.5, 10.5, 31.0], "elements": "O Si O Si O O Si Si O Si O Si O O O O Si O O O O Si Si O O O Si O O O O O Si O O O O Si O O O O Si O O Si Si Si O O O Si O O Si O O O O O O Si Si O O O O O Si Si Si Si O Hf O O Hf O O O Hf Hf O O O Hf O Hf O Hf O O Hf O O O O Hf O O O O O Hf Hf O O Hf Hf O O Hf Hf O Hf O O Hf O O O O O O O O Hf O Hf O Hf O O O O O O Hf O O O Hf Hf Hf O O O W O W O O O O O O O W O O O O O O O W W O O O W O W O W O", "tags": "00111000011111000101011110011001010101110110101111110011011000000000001111222222211212111121222212111111212122222222212111122221112212121111211111111111111111111111111111111111", "positions_angstrom": [[10.264, 2.8, 5.51], [2.263, 7.018, 7.054], [4.561, 5.582, 12.866], [7.85, 8.081, 14.362], [4.106, 6.975, 10.676], [3.798, 2.827, 8.299], [10.419, 5.594, 7.549], [8.931, 3.667, 6.018], [3.517, 6.931, 6.051], [6.058, 6.265, 13.058], [2.532, 1.966, 10.464], [3.876, 2.671, 9.902], [7.549, 3.666, 10.439], [5.89, 9.871, 11.074], [2.628, 7.058, 8.634], [5.298, 7.05, 7.875], [6.586, 6.3, 8.467], [7.159, 0.914, 14.916], [7.691, 7.498, 8.532], [8.802, 6.205, 10.531], [1.378, 5.684, 6.871], [1.737, 1.244, 11.654], [5.884, 9.064, 12.468], [9.56, 2.344, 10.056], [0.615, 0.244, 11.046], [4.754, 1.205, 6.357], [3.985, 2.627, 6.694], [7.482, 1.016, 9.78], [0.244, 8.005, 16.204], [5.816, 10.239, 8.328], [1.142, 0.468, 6.14], [6.067, 7.527, 12.056], [9.658, 3.0, 8.58], [4.503, 9.26, 13.318], [2.437, 2.69, 6.146], [7.442, 0.629, 18.432], [10.167, 6.987, 8.326], [7.535, 5.215, 10.872], [5.048, 1.615, 10.186], [7.007, 3.562, 14.53], [7.506, 3.908, 5.232], [1.655, 8.392, 10.587], [6.01, 0.375, 9.817], [3.308, 9.922, 7.45], [1.144, 2.514, 12.532], [5.055, 7.336, 6.287], [0.586, 9.48, 10.024], [9.049, 7.393, 9.424], [6.33, 5.75, 9.937], [7.2, 9.26, 13.432], [9.604, 8.782, 10.055], [3.823, 5.502, 11.392], [1.452, 8.335, 6.546], [1.031, 9.946, 8.546], [2.549, 7.114, 10.221], [4.157, 4.069, 10.687], [5.306, 8.948, 6.064], [2.185, 5.737, 11.089], [7.119, 5.253, 12.408], [5.923, 6.235, 5.422], [10.247, 4.506, 8.732], [1.723, 9.815, 7.124], [6.281, 4.722, 5.993], [6.855, 5.044, 7.482], [4.933, 3.802, 6.065], [8.547, 2.899, 7.401], [9.44, 5.187, 6.328], [0.447, 2.175, 7.994], [0.943, 2.064, 6.425], [4.836, 10.209, 7.022], [2.938, 9.606, 13.618], [8.093, 2.175, 10.712], [8.752, 8.84, 18.546], [1.045, 10.244, 20.247], [0.75, 7.028, 25.714], [0.745, 9.47, 25.776], [9.499, 3.082, 25.353], [2.496, 7.077, 23.756], [4.245, 7.027, 25.713], [2.497, 1.83, 23.772], [2.496, 8.323, 25.345], [2.572, 10.013, 17.156], [2.276, 8.616, 20.892], [9.496, 9.802, 23.962], [4.708, 5.74, 16.807], [5.998, 3.082, 25.353], [2.19, 5.874, 18.325], [5.807, 1.765, 21.573], [7.728, 5.967, 22.138], [2.546, 6.752, 21.636], [5.993, 7.081, 23.755], [9.761, 2.135, 14.57], [0.749, 5.665, 24.237], [2.496, 4.548, 23.956], [7.747, 9.47, 25.778], [0.747, 4.227, 25.772], [7.83, 0.79, 21.979], [9.496, 8.326, 25.346], [4.309, 5.936, 22.167], [7.853, 1.718, 12.242], [8.178, 3.462, 21.368], [5.005, 8.063, 19.886], [4.475, 3.131, 21.872], [9.383, 7.29, 21.667], [4.247, 10.916, 24.254], [0.775, 0.646, 22.118], [9.499, 7.078, 23.759], [10.528, 2.356, 16.607], [7.748, 10.918, 24.256], [5.998, 4.552, 23.958], [7.748, 1.785, 25.73], [2.497, 3.08, 25.354], [0.747, 10.917, 24.254], [9.5, 4.548, 23.954], [7.75, 5.664, 24.235], [0.75, 1.783, 25.73], [4.245, 9.468, 25.774], [9.718, 2.041, 21.739], [4.248, 1.782, 25.729], [6.299, 2.562, 19.75], [4.421, 8.508, 22.21], [3.417, 3.536, 17.799], [9.715, 0.908, 20.018], [5.998, 9.806, 23.966], [7.75, 4.227, 25.768], [5.997, 1.834, 23.772], [5.996, 8.324, 25.345], [8.512, 2.525, 16.898], [0.756, 7.233, 14.284], [6.25, 5.652, 20.136], [4.246, 5.664, 24.237], [2.496, 9.803, 23.963], [1.983, 1.544, 16.84], [9.498, 1.829, 23.773], [0.531, 3.402, 22.123], [7.745, 7.03, 25.708], [9.897, 0.319, 16.468], [2.483, 2.915, 21.888], [0.811, 9.668, 18.241], [1.9, 8.394, 13.256], [4.246, 4.225, 25.77], [5.921, 7.107, 21.62], [1.93, 3.917, 19.049], [8.115, 10.043, 20.208], [2.597, 9.844, 15.183], [2.311, 6.451, 15.412], [9.216, 6.014, 20.059], [3.858, 2.232, 16.597], [7.918, 4.081, 18.64], [7.915, 2.19, 14.074], [2.634, 0.41, 12.692], [7.561, 8.379, 21.294], [9.316, 7.572, 13.882], [10.004, 8.994, 20.856], [9.212, 3.94, 12.97], [4.166, 0.53, 22.012], [0.73, 3.842, 15.428], [9.593, 9.165, 16.997], [3.752, 2.64, 14.945], [0.854, 5.426, 13.368], [4.319, 0.516, 16.995], [5.906, 10.432, 20.388], [8.179, 8.692, 15.877], [2.393, 4.789, 20.817], [3.113, 10.312, 19.39], [7.126, 2.341, 18.065], [4.261, 9.522, 20.653], [2.053, 2.15, 20.123], [0.667, 6.371, 22.117], [3.511, 8.244, 17.381], [3.204, 6.524, 16.971], [5.752, 2.631, 16.96], [0.3, 3.728, 13.62], [6.711, 6.872, 14.439], [7.844, 4.857, 20.252], [0.249, 3.429, 18.233]]}, "run_times": ["melt and quench of 2 cells with the learned potential PET-MAD, 64 runs (176 atoms): 2,266 to 5,828 s each on 4 vCPUs (AMD EPYC, Intel Xeon).", "r²SCAN relaxation, 126 runs (176 atoms): 113 to 816 s each on 16 vCPUs (AMD EPYC, Intel Xeon).", "HSE06 single point, 4 runs (176 atoms): 574 to 992 s each on 16 vCPUs (AMD EPYC, Intel Xeon).", "r²SCAN relaxation (176 atoms): 554 s on 16 vCPUs (AMD EPYC)."]}